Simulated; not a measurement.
{"material": "amorphous Ti₃₀Si₂₆Ta₂₅Nb₁₉ oxide", "family": "optical oxide films and glasses", "design": {"base": "Ti", "second": "Ta", "second_percent": 25, "third": "Si", "third_percent": 26, "fourth": "Nb", "fourth_percent": 19}, "nominal_atomic_percent": {"Nb": 5.9, "O": 68.94, "Si": 8.07, "Ta": 7.76, "Ti": 9.32}, "method": "One cell of this glass, which learned potentials quenched from the melt and DFT then relaxed. One cell's values scatter about the glass's. Springs kept the hot anions from pairing. So fast a quench leaves more disorder than a real glass has, and the composition may really crystallise or unmix. VASP then calculated the cells in r²SCAN+rVV10 at one k-point, without spin. A cell counts as relaxed if no force is over 0.15 eV/Å. A learned potential proposes how the ions follow a strain or a field, and directions in which it slides are pinned. That can leave one cell's modulus a fifth too high. The moduli are Voigt's averages, an upper bound. Neighbours are counted within 1.32 times the cation's usual distance to its three nearest anions, and their means are over the cations. The mean bond length averages each kind of bond's median. The formation energy is from the elements' crystals and molecules, whose runs had their own cutoff and k-meshes, with no correction. The electrons' responses are plain r²SCAN's. The spectrum is of independent electrons on a finer mesh, with the empty bands raised by HSE06's shift. Tauc's line is fitted where α is 30,000 to 200,000 per cm, and no gap is given where it ends well below the cells' lowest transitions. The index is at 633 nm, from ε∞ in a finite field, with that spectrum's dispersion.", "check_against_measurements": {"summary": "Against measurements on dense films and bulk glasses of oxides and oxynitrides, this method's mean error, and its root-mean-square error in a change, were: density 1% low and 5% (45 cases); Young's modulus 18% low and 21% (29 cases); index 1% high and 3% (34 cases); dielectric constant κ 3% low and 37% (76 cases); Tauc gap 13% low and 23% (31 cases, and 1 with no value). Over amorphous materials of all sorts, they were 1% high and 2% for 50 bond lengths, and 1% high and 13% for 53 coordination numbers. No formation energy or thermal conductivity was compared.", "properties": {"density": {"bar": "met", "least_change_taken_as_resolved": "12%"}, "Young's modulus": {"bar": "missed, with an error in a change of 21% (23% among films), against a bar of 11% and 64% for predicting no change", "least_change_taken_as_resolved": "26%"}, "refractive index": {"bar": "missed, with an error in a change of 4.1% among films, against a bar of 3.5% and 19% for predicting no change", "least_change_taken_as_resolved": "7%"}, "dielectric constant κ": {"bar": "missed, with an error in a change of 37% (45% among films), against a bar of 15% and 90% for predicting no change", "least_change_taken_as_resolved": "57%"}, "Tauc gap": {"bar": "missed, with an error in a change of 23%, against a bar of 9% and 39% for predicting no change", "least_change_taken_as_resolved": "26%"}, "mean bond length": {"bar": "missed, with an error in a change of 2.7% among films, against a bar of 2% and 22% for predicting no change", "least_change_taken_as_resolved": "4%"}, "mean coordination number": {"bar": "missed, with an error in a change of 13% (15% among films), against a bar of 10% and 69% for predicting no change", "least_change_taken_as_resolved": "17%"}}}, "atoms_in_the_cell": {"Nb": 6, "O": 71, "Si": 8, "Ta": 8, "Ti": 10}, "density_g_per_cm3": 4.333, "youngs_modulus_gpa": 75.296, "mean_coordination": 4.844, "mean_bond_length_angstrom": 1.839, "formation_energy_ev_per_atom": -3.041, "bulk_modulus_gpa": 48.479, "shear_modulus_gpa": 30.333, "failures": [], "structure_from_the_learned_potential": {"cubic_cell_side_angstrom": 11.305, "positions_angstrom": {"Nb": [[3.071, 4.634, 6.985], [5.901, 3.486, 4.026], [5.496, 9.714, 6.217], [2.135, 10.549, 7.375], [10.934, 8.162, 1.916], [6.604, 5.012, 7.28]], "O": [[8.27, 4.127, 8.367], [5.954, 3.445, 8.624], [1.04, 7.267, 8.641], [2.439, 2.527, 10.111], [7.532, 2.611, 3.777], [1.421, 2.642, 1.191], [9.996, 4.066, 3.395], [3.886, 2.908, 6.969], [9.849, 9.432, 2.723], [7.309, 1.901, 10.722], [8.97, 6.643, 3.807], [11.085, 1.806, 4.831], [6.711, 5.233, 3.686], [10.662, 6.041, 5.58], [3.583, 9.549, 6.974], [5.948, 4.343, 11.246], [11.095, 4.499, 8.042], [3.664, 0.513, 2.282], [4.701, 1.982, 0.136], [0.632, 9.457, 7.234], [6.298, 3.441, 6.079], [5.201, 3.473, 2.253], [7.633, 10.5, 0.203], [4.537, 1.112, 8.846], [7.183, 10.141, 5.461], [11.059, 9.334, 9.689], [0.957, 4.684, 10.84], [6.662, 5.962, 9.039], [6.237, 0.545, 2.079], [7.318, 1.239, 7.719], [2.417, 4.979, 8.585], [9.926, 7.821, 7.616], [5.13, 0.282, 6.439], [9.889, 1.789, 8.253], [7.749, 6.279, 6.447], [4.983, 10.326, 3.908], [4.102, 4.47, 4.546], [9.582, 8.107, 0.463], [9.107, 0.143, 4.073], [8.766, 4.38, 11.016], [4.559, 9.06, 1.504], [1.306, 4.971, 3.469], [9.323, 11.171, 6.603], [10.315, 10.84, 0.442], [2.081, 0.172, 0.292], [3.658, 7.118, 3.093], [4.878, 5.56, 7.026], [10.312, 6.277, 10.032], [2.0, 0.675, 6.255], [0.671, 0.085, 2.731], [8.105, 8.329, 9.751], [3.369, 4.271, 0.535], [9.641, 1.756, 2.231], [9.174, 3.248, 5.854], [6.689, 7.778, 3.013], [2.117, 11.094, 9.162], [5.373, 8.174, 10.487], [9.387, 8.902, 5.253], [2.94, 9.05, 10.626], [7.893, 6.164, 1.406], [8.853, 10.88, 9.14], [5.01, 8.2, 5.167], [5.107, 1.704, 4.205], [1.593, 3.784, 6.043], [2.546, 6.283, 5.838], [6.146, 8.854, 7.731], [0.44, 7.483, 3.486], [10.645, 6.137, 1.677], [0.994, 8.955, 1.007], [2.285, 2.172, 3.705], [4.889, 10.805, 10.902]], "Si": [[8.78, 10.393, 5.302], [1.989, 3.577, 11.304], [4.437, 9.255, 11.209], [5.003, 0.493, 3.161], [8.8, 0.628, 7.922], [11.265, 8.404, 8.316], [4.788, 3.529, 0.709], [7.595, 6.383, 2.956]], "Ta": [[9.117, 9.714, 10.59], [5.004, 8.46, 3.255], [9.407, 2.443, 4.102], [10.839, 5.729, 3.736], [5.477, 1.896, 7.397], [2.866, 5.752, 4.136], [10.201, 11.295, 2.287], [7.294, 3.666, 10.122]], "Ti": [[1.471, 2.166, 5.266], [3.424, 1.051, 10.258], [6.359, 0.514, 0.292], [1.429, 10.008, 10.816], [0.527, 5.586, 9.277], [2.017, 1.23, 2.165], [6.532, 7.759, 9.184], [9.409, 6.045, 0.283], [9.308, 7.236, 5.994], [9.74, 3.452, 7.551]]}}, "structure_relaxed_by_dft": {"cubic_cell_side_angstrom": 11.379, "positions_angstrom": {"Nb": [[3.091, 4.673, 7.002], [5.972, 3.469, 4.039], [5.544, 9.838, 6.205], [2.141, 10.604, 7.419], [10.899, 8.237, 1.922], [6.647, 5.073, 7.282]], "O": [[8.293, 4.191, 8.388], [5.98, 3.533, 8.633], [1.069, 7.331, 8.792], [2.48, 2.492, 10.226], [7.614, 2.577, 3.879], [1.419, 2.592, 1.217], [10.037, 4.128, 3.447], [3.898, 2.942, 6.993], [9.833, 9.496, 2.759], [7.341, 1.896, 10.79], [9.045, 6.711, 3.859], [11.184, 1.861, 4.879], [6.811, 5.228, 3.801], [10.761, 6.107, 5.597], [3.599, 9.692, 6.88], [5.923, 4.333, 11.196], [11.174, 4.574, 8.144], [3.676, 0.453, 2.276], [4.741, 1.943, 0.155], [0.646, 9.494, 7.341], [6.325, 3.441, 6.102], [5.431, 3.481, 2.207], [7.546, 10.511, 0.088], [4.582, 1.174, 8.906], [7.245, 10.244, 5.463], [11.094, 9.382, 9.788], [1.056, 4.686, 10.929], [6.632, 6.097, 8.968], [6.278, 0.505, 2.059], [7.346, 1.3, 7.83], [2.444, 5.031, 8.605], [10.037, 7.809, 7.691], [5.191, 0.349, 6.454], [9.911, 1.877, 8.328], [7.839, 6.33, 6.465], [5.037, 10.392, 3.932], [4.146, 4.429, 4.451], [9.531, 8.16, 0.471], [9.22, 0.151, 4.153], [8.714, 4.492, 11.022], [4.716, 9.111, 1.516], [1.303, 5.037, 3.447], [9.336, 11.299, 6.682], [10.188, 10.915, 0.505], [2.054, 0.119, 0.281], [3.718, 7.164, 3.124], [4.907, 5.567, 6.966], [10.461, 6.303, 10.205], [1.936, 0.721, 6.392], [0.65, 0.032, 2.737], [8.182, 8.385, 9.72], [3.407, 4.193, 0.652], [9.743, 1.786, 2.308], [9.269, 3.317, 5.915], [6.75, 7.785, 3.09], [2.258, 11.056, 9.232], [5.451, 8.29, 10.505], [9.472, 8.991, 5.359], [2.977, 9.026, 10.827], [7.932, 6.139, 1.497], [8.928, 11.009, 9.22], [5.085, 8.273, 5.21], [5.145, 1.702, 4.157], [1.62, 3.834, 6.032], [2.603, 6.283, 5.794], [6.181, 9.028, 7.753], [0.382, 7.565, 3.469], [10.636, 6.195, 1.697], [0.872, 9.032, 0.989], [2.3, 2.089, 3.738], [4.852, 10.879, 10.968]], "Si": [[8.849, 10.484, 5.377], [2.031, 3.535, 0.046], [4.501, 9.304, 11.308], [5.034, 0.463, 3.137], [8.836, 0.693, 8.007], [11.341, 8.439, 8.425], [4.862, 3.496, 0.709], [7.655, 6.396, 3.048]], "Ta": [[9.123, 9.792, 10.64], [5.07, 8.501, 3.294], [9.496, 2.492, 4.159], [10.916, 5.793, 3.74], [5.512, 1.954, 7.42], [2.922, 5.74, 4.09], [10.228, 11.371, 2.351], [7.317, 3.645, 10.135]], "Ti": [[1.499, 2.182, 5.31], [3.471, 1.006, 10.306], [6.359, 0.509, 0.266], [1.474, 10.01, 10.895], [0.578, 5.62, 9.398], [2.011, 1.171, 2.182], [6.574, 7.886, 9.168], [9.395, 6.123, 0.292], [9.406, 7.29, 6.047], [9.806, 3.542, 7.618]]}}, "run_times": ["melt and quench on the learned potential PET-MAD-S 1.6 (with VASP's single points, to correct its pressure), 6 runs (100 to 103 atoms): 4,475 to 7,613 s each on 4 vCPUs (AMD EPYC, Intel Xeon).", "r²SCAN+rVV10 relaxation in VASP, 6 runs (100 to 103 atoms): 353 to 2,531 s each on 16 vCPUs (AMD EPYC, Intel Xeon).", "r²SCAN response to a field in VASP, 4 runs (100 to 103 atoms): 2,067 to 3,772 s each on 16 vCPUs (AMD EPYC).", "r²SCAN+rVV10 force constants in VASP, 4 runs (100 to 103 atoms): 532 to 883 s each on 16 vCPUs (AMD EPYC).", "r²SCAN+rVV10 elastic constants in VASP, 6 runs (100 to 103 atoms): 902 to 4,324 s each on 16 vCPUs (AMD EPYC, Intel Xeon).", "HSE06 levels in VASP, 4 runs (100 to 103 atoms): 202 to 349 s each on 16 vCPUs (AMD EPYC, Intel Xeon).", "r²SCAN optical spectrum in VASP, 4 runs (100 to 103 atoms): 577 to 1,086 s each on 16 vCPUs (AMD EPYC).", "r²SCAN response to a field in VASP (again, by damped steps, as the Born charges had missed their sum rule) (100 atoms): 3,472 s on 16 vCPUs (Intel Xeon)."]}